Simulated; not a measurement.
{"subject": "Diffusion of Ni along the Σ11 (332)[1-10] symmetric tilt boundary of Cu (fcc)", "series": ["Solutes and the host's own atoms diffusing along the Σ11 (332)[1-10] symmetric tilt boundary of Cu (fcc), in which the moving element changes", "Diffusion of Ni along grain boundaries of Cu (fcc), in which the boundary changes", "Diffusion of Ni along the Σ11 (332)[1-10] symmetric tilt boundary of metals, in which the host changes"], "method": "Plane-wave PAW r²SCAN, at a cutoff of 480 eV, with no spin–orbit coupling, zero-point energy, tunnelling or entropy. The periodic cell has 248 sites and one defect, 10.1 Å from its images. Its size is fixed, as are the atoms at its second boundary, 12.1 Å away. The perfect crystal's cell has 108 sites, and meshes that are about as dense. A learned potential proposed the defect's forms and the hops between them, some of several atoms at once, within about 4.5 Å of the boundary. An optimiser of ours then relaxed on r²SCAN's forces the forms that might be lowest, and the forms and saddles of the lowest routes, aiming at 0.03 eV/Å, on 4 k-points and with a Gaussian smearing of 0.25 eV. It passed by those of the host's hops that the potential, corrected by the case's DFT results, put about 0.3 eV or more under their route's top. Hops in which atoms pass from site to site in a ring round the cell were left out. Each relaxed hop was traced from end to end, in steps that move no atom by more than about 1 Å, so a short one may have no points but its ends and its top. No frequencies were calculated. Each energy is a single point on 21 k-points, with a search for lower electronic states, extrapolated from a smearing of 0.15 eV. There the program solves a few k-points and interpolates to the rest, and the search's trials take a coarser mesh. The other methods are such single points on r²SCAN's deciding structures, on 21 k-points, scaled to their own volume of Cu: PBEsol (360 eV, lengths × 0.9964) and RPBE (360 eV, lengths × 1.0269). Lengths, charges and moments are r²SCAN's. A route is a chain of hops that carries Ni on without end, at least partly along the named direction, and its migration barrier is its highest point over that defect's lowest form. A guest and its vacancy or extra atom travel together, within about half the cell's width, so routes on which they part are left out. Each activation energy counts from the lowest state in its own cell, so where the boundary binds the mover it can have a higher one than the crystal and still carry more. An activation energy adds the cost of forming that defect from the lowest state of Ni in the same cell, with the host's atoms taken from or given to the perfect crystal.", "known_errors": "In random cases without a gap, a second search, twice as hard and on another potential, changed the easiest direction's value by 0.03 eV on average (2% of the mean value), and by over 0.1 eV in 4 of 32, and the other direction's by 0.02 eV on average (1% of the mean value), and by over 0.1 eV in 3 of 32. In tests, mostly of metals' grain boundaries, a new search in a cell of about twice the area changed the easiest direction's value by 0.15 eV on average (8% of the mean value), and by over 0.1 eV in 7 of 12, and the other direction's by 0.13 eV on average (6% of the mean value), and by over 0.1 eV in 3 of 11. One ordered boundary or interface at 0 K isn't a real one, which is more disordered and has many routes.", "lab_check": "This sort missed its lab check, of activation energies in metals. Differences between guests in one metal were off by 0.41 eV, or 148% of their measured size. Differences between metals' self-diffusion were off by 0.50 eV, or 54% of their measured size. Most guests' measurements are of the triple product, which includes segregation, and were compared with the route's top over the guest in the perfect crystal. The median of three of our higher-energy boundaries stood for a polycrystal. Each was taken in its easiest direction, though a real polycrystal needs the harder ones too.", "clean_boundary": {"method": "r²SCAN", "crystal": "fcc", "sigma": 11, "disorientation_deg": 50.48, "energy_J_m2": 0.771, "excess_volume_A": 0.24, "work_of_separation_J_m2": 2.65, "roomiest_hole_radius_A": 2.02, "roomiest_hole_radius_in_the_bulk_A": 1.79, "repeat_in_coincidence_cells": 1, "found_by": "A search of 1,352 trials on interatomic potentials, ranked by the learned PET-MAD, varied the grains' slide, the boundary's number of atoms and its repeat, at the crystal's composition. r²SCAN relaxed the lowest candidates, and this is the lowest of those that ended soundly, or the simplest that ties with it."}, "in_the_perfect_crystal": [{"defect": "Ni on a site", "searched": {"PET-MAD": {"starts": 5, "forms": 1}, "r²SCAN": {"forms": 1}}, "forms": [{"form": "A", "Ni": {"neighbours_A": {"Cu": [2.51, 2.51, 2.51, 2.51, 2.52, 2.52, 2.52, 2.52, 2.52, 2.52, 2.52, 2.52]}, "next_atom_beyond_those_A": 3.57, "Voronoi_volume_A3": 11.3, "from_the_nearest_Cu_site_A": 0.0, "Bader_charge_e": -0.08, "moment_muB": -0.0}, "over_the_lowest_form_eV": {"r²SCAN": 0.0}}], "lowest_form_over_the_lowest_state_of_Ni_here_eV": {"r²SCAN": 0.0, "PBEsol": 0.0, "RPBE": 0.0}}, {"defect": "Ni in place of Cu, with one Cu vacancy", "searched": {"PET-MAD": {"starts": 20, "forms": 6, "paths": 10}, "r²SCAN": {"forms": 6, "paths": 2}}, "forms": [{"form": "A", "Ni": {"neighbours_A": {"Cu": [2.51, 2.51, 2.51, 2.51, 2.51, 2.51, 2.51, 2.51, 2.52, 2.52, 2.52, 2.52]}, "next_atom_beyond_those_A": 3.57, "Voronoi_volume_A3": 11.2, "from_the_nearest_Cu_site_A": 0.01, "Bader_charge_e": -0.09, "moment_muB": 0.0}, "emptiest_Cu_site_before_it_was_emptied": {"neighbours_A": {"Cu": [2.53, 2.53, 2.53, 2.53, 2.53, 2.53, 2.53, 2.53, 2.53, 2.53, 2.53, 2.53]}, "next_atom_beyond_those_A": 3.58, "Voronoi_volume_A3": 11.4}, "nearest_atom_to_that_site_now_A": 2.49, "Ni_to_that_A": 3.57, "over_the_lowest_form_eV": {"r²SCAN": 0.0}}, {"form": "B", "Ni": {"neighbours_A": {"Cu": [2.51, 2.51, 2.51, 2.51, 2.51, 2.51, 2.52, 2.52, 2.52, 2.52, 2.52, 2.54]}, "next_atom_beyond_those_A": 3.57, "Voronoi_volume_A3": 11.3, "from_the_nearest_Cu_site_A": 0.0, "Bader_charge_e": -0.08, "moment_muB": 0.0}, "emptiest_Cu_site_before_it_was_emptied": {"neighbours_A": {"Cu": [2.53, 2.53, 2.53, 2.53, 2.53, 2.53, 2.53, 2.53, 2.53, 2.53, 2.53, 2.53]}, "next_atom_beyond_those_A": 3.58, "Voronoi_volume_A3": 11.4}, "nearest_atom_to_that_site_now_A": 2.49, "Ni_to_that_A": 5.06, "over_the_lowest_form_eV": {"r²SCAN": 0.04}}, {"form": "C", "Ni": {"neighbours_A": {"Cu": [2.49, 2.49, 2.49, 2.49, 2.51, 2.51, 2.51, 2.51, 2.51, 2.51, 2.51]}, "next_atom_beyond_those_A": 3.56, "Voronoi_volume_A3": 11.9, "from_the_nearest_Cu_site_A": 0.0, "Bader_charge_e": -0.08, "moment_muB": -0.0}, "emptiest_Cu_site_before_it_was_emptied": {"neighbours_A": {"Cu": [2.53, 2.53, 2.53, 2.53, 2.53, 2.53, 2.53, 2.53, 2.53, 2.53, 2.53, 2.53]}, "next_atom_beyond_those_A": 3.58, "Voronoi_volume_A3": 11.4}, "nearest_atom_to_that_site_now_A": 2.48, "Ni_to_that_A": 2.53, "over_the_lowest_form_eV": {"r²SCAN": 0.09}}], "lowest_form_over_the_lowest_state_of_Ni_here_eV": {"r²SCAN": 1.14, "PBEsol": 1.24, "RPBE": 0.99}, "main_hops": [{"hop": 1, "between_forms": ["C", "C"], "atoms_that_move_A": [["Ni", 2.52]], "Ni_at_the_top": {"neighbours_A": {"Cu": [2.33, 2.33, 2.33, 2.33, 2.69, 2.7, 2.7, 2.7]}, "next_atom_beyond_those_A": 3.3, "Voronoi_volume_A3": 14.2, "Bader_charge_e": 0.02, "moment_muB": -0.0}, "top_over_its_two_ends_eV": {"r²SCAN": [1.05, 1.05]}, "top_over_the_lowest_form_eV": {"r²SCAN": 1.14}}], "lowest_route_in_any_direction": {"hops_in_a_repeat": 5, "repeat_A": 2.53, "highest_hop": 1, "migration_barrier_eV": {"r²SCAN": 1.14, "PBEsol": 1.14, "RPBE": 0.99}}}, {"defect": "Ni as an interstitial, or on a site beside an interstitial Cu atom", "not_calculated": "The learned potential put this defect's forms, and any routes that it found, over 1 eV above another's."}], "at_the_boundary": [{"defect": "Ni on a site", "searched": {"PET-MAD": {"starts": 27, "forms": 11}, "r²SCAN": {"forms": 9}}, "forms": [{"form": "A", "Ni": {"height_A": 4.19, "neighbours_A": {"Cu": [2.42, 2.43, 2.45, 2.45, 2.47, 2.47, 2.52, 2.52, 2.52, 2.52, 2.56, 2.83]}, "next_atom_beyond_those_A": 3.43, "Voronoi_volume_A3": 11.1, "from_the_nearest_Cu_site_A": 0.0, "Bader_charge_e": -0.1, "moment_muB": 0.0}, "over_the_lowest_form_eV": {"r²SCAN": 0.0}}, {"form": "B", "Ni": {"height_A": 3.3, "neighbours_A": {"Cu": [2.48, 2.49, 2.5, 2.51, 2.51, 2.52, 2.52, 2.53, 2.54, 2.54, 2.57, 2.57]}, "next_atom_beyond_those_A": 3.55, "Voronoi_volume_A3": 11.3, "from_the_nearest_Cu_site_A": 0.01, "Bader_charge_e": -0.08, "moment_muB": 0.0}, "over_the_lowest_form_eV": {"r²SCAN": 0.02}}, {"form": "C", "Ni": {"height_A": 1.41, "neighbours_A": {"Cu": [2.44, 2.44, 2.45, 2.49, 2.5, 2.52, 2.52, 2.55, 2.56, 2.56, 2.62, 2.63]}, "next_atom_beyond_those_A": 3.53, "Voronoi_volume_A3": 11.3, "from_the_nearest_Cu_site_A": 0.01, "Bader_charge_e": -0.09, "moment_muB": 0.0}, "over_the_lowest_form_eV": {"r²SCAN": 0.03}}], "lowest_form_over_the_lowest_state_of_Ni_here_eV": {"r²SCAN": 0.0, "PBEsol": 0.0, "RPBE": 0.0}}, {"defect": "Ni in place of Cu, with one Cu vacancy", "searched": {"PET-MAD": {"starts": 270, "forms": 226, "paths": 253}, "r²SCAN": {"forms": 25, "paths": 13, "further_tops_looked_at": 3}}, "forms": [{"form": "A", "Ni": {"height_A": 4.11, "neighbours_A": {"Cu": [2.46, 2.46, 2.48, 2.48, 2.48, 2.48, 2.5, 2.5, 2.51, 2.51, 2.59, 2.7]}, "next_atom_beyond_those_A": 3.47, "Voronoi_volume_A3": 11.2, "from_the_nearest_Cu_site_A": 0.08, "Bader_charge_e": -0.09, "moment_muB": 0.0}, "emptiest_Cu_site_before_it_was_emptied": {"height_A": 0.59, "neighbours_A": {"Cu": [2.35, 2.4, 2.42, 2.42, 2.46, 2.46, 2.51, 2.51, 2.53, 2.53]}, "next_atom_beyond_those_A": 3.18, "Voronoi_volume_A3": 11.5}, "nearest_atom_to_that_site_now_A": 1.63, "Ni_to_that_A": 4.09, "host_atoms_well_off_their_sites": 1, "over_the_lowest_form_eV": {"r²SCAN": 0.0}}, {"form": "B", "Ni": {"height_A": 0.67, "neighbours_A": {"Cu": [2.46, 2.46, 2.47, 2.48, 2.53, 2.53, 2.55, 2.56, 2.57, 2.58, 2.58, 2.59]}, "next_atom_beyond_those_A": 3.59, "Voronoi_volume_A3": 11.5, "from_the_nearest_Cu_site_A": 0.03, "Bader_charge_e": -0.08, "moment_muB": 0.0}, "emptiest_Cu_site_before_it_was_emptied": {"height_A": 0.59, "neighbours_A": {"Cu": [2.35, 2.4, 2.42, 2.42, 2.46, 2.46, 2.51, 2.51, 2.53, 2.53]}, "next_atom_beyond_those_A": 3.18, "Voronoi_volume_A3": 11.5}, "nearest_atom_to_that_site_now_A": 1.64, "Ni_to_that_A": 4.36, "host_atoms_well_off_their_sites": 1, "over_the_lowest_form_eV": {"r²SCAN": 0.05}}, {"form": "C", "Ni": {"height_A": 2.26, "neighbours_A": {"Cu": [2.35, 2.44, 2.45, 2.47, 2.48, 2.48, 2.49, 2.54, 2.54, 2.59, 2.7]}, "next_atom_beyond_those_A": 3.4, "Voronoi_volume_A3": 11.5, "from_the_nearest_Cu_site_A": 0.11, "Bader_charge_e": -0.11, "moment_muB": 0.0}, "emptiest_Cu_site_before_it_was_emptied": {"height_A": 0.59, "neighbours_A": {"Cu": [2.35, 2.4, 2.42, 2.42, 2.46, 2.46, 2.51, 2.51, 2.53, 2.53]}, "next_atom_beyond_those_A": 3.18, "Voronoi_volume_A3": 11.5}, "nearest_atom_to_that_site_now_A": 1.51, "Ni_to_that_A": 2.33, "host_atoms_well_off_their_sites": 1, "over_the_lowest_form_eV": {"r²SCAN": 0.08}}, {"form": "D", "Ni": {"height_A": 0.62, "neighbours_A": {"Cu": [2.46, 2.49, 2.5, 2.51, 2.53, 2.53, 2.55, 2.56, 2.56, 2.57, 2.6, 2.61]}, "next_atom_beyond_those_A": 3.56, "Voronoi_volume_A3": 11.6, "from_the_nearest_Cu_site_A": 0.04, "Bader_charge_e": -0.08, "moment_muB": 0.0}, "emptiest_Cu_site_before_it_was_emptied": {"height_A": 0.59, "neighbours_A": {"Cu": [2.35, 2.4, 2.42, 2.42, 2.46, 2.46, 2.51, 2.51, 2.53, 2.53]}, "next_atom_beyond_those_A": 3.18, "Voronoi_volume_A3": 11.5}, "nearest_atom_to_that_site_now_A": 1.91, "Ni_to_that_A": 4.13, "over_the_lowest_form_eV": {"r²SCAN": 0.08}}, {"form": "E", "Ni": {"height_A": 0.65, "neighbours_A": {"Cu": [2.33, 2.34, 2.37, 2.43, 2.46, 2.47, 2.5, 2.51, 2.52]}, "next_atom_beyond_those_A": 3.01, "Voronoi_volume_A3": 12.2, "from_the_nearest_Cu_site_A": 0.09, "Bader_charge_e": -0.11, "moment_muB": 0.0}, "emptiest_Cu_site_before_it_was_emptied": {"height_A": 2.36, "neighbours_A": {"Cu": [2.42, 2.42, 2.44, 2.44, 2.51, 2.51, 2.52, 2.53, 2.53, 2.58, 2.58]}, "next_atom_beyond_those_A": 3.3, "Voronoi_volume_A3": 11.5}, "nearest_atom_to_that_site_now_A": 2.23, "Ni_to_that_A": 2.35, "over_the_lowest_form_eV": {"r²SCAN": 0.52}}, {"form": "F", "Ni": {"height_A": 1.1, "neighbours_A": {"Cu": [2.34, 2.43, 2.45, 2.45, 2.45, 2.51, 2.52, 2.62, 2.64, 2.83]}, "next_atom_beyond_those_A": 3.46, "Voronoi_volume_A3": 12.8, "from_the_nearest_Cu_site_A": 0.04, "Bader_charge_e": -0.07, "moment_muB": -0.0}, "emptiest_Cu_site_before_it_was_emptied": {"height_A": 0.65, "neighbours_A": {"Cu": [2.49, 2.49, 2.51, 2.51, 2.53, 2.53, 2.56, 2.59, 2.59, 2.6, 2.61, 2.61]}, "next_atom_beyond_those_A": 3.6, "Voronoi_volume_A3": 11.8}, "nearest_atom_to_that_site_now_A": 2.36, "Ni_to_that_A": 2.48, "over_the_lowest_form_eV": {"r²SCAN": 0.73}}], "lowest_form_over_the_lowest_state_of_Ni_here_eV": {"r²SCAN": 0.62, "PBEsol": 0.66, "RPBE": 0.52}, "main_hops": [{"hop": 1, "between_forms": ["one that isn't listed", "one that isn't listed"], "atoms_that_move_A": [["Cu", 2.46], ["Cu", 1.55]], "Cu_at_the_top": {"height_A": 0.87, "neighbours_A": {"Cu": [2.34, 2.36, 2.38, 2.44], "Ni": [2.44]}, "next_atom_beyond_those_A": 2.82, "Voronoi_volume_A3": 14.8, "Bader_charge_e": 0.07, "moment_muB": -0.0}, "top_over_the_lowest_form_eV": {"r²SCAN": 0.7}}, {"hop": 2, "between_forms": ["C", "E"], "atoms_that_move_A": [["Ni", 2.27], ["Cu", 0.95]], "Ni_at_the_top": {"height_A": 1.06, "neighbours_A": {"Cu": [2.29, 2.37, 2.4, 2.45, 2.52, 2.68, 2.8, 2.81, 2.82]}, "next_atom_beyond_those_A": 3.0, "Voronoi_volume_A3": 13.8, "Bader_charge_e": -0.01, "moment_muB": -0.0}, "top_over_its_two_ends_eV": {"r²SCAN": [0.69, 0.25]}, "top_over_the_lowest_form_eV": {"r²SCAN": 0.77}}, {"hop": 3, "between_forms": ["one that isn't listed", "one that isn't listed"], "atoms_that_move_A": [["Ni", 2.45], ["Cu", 0.83]], "Ni_at_the_top": {"height_A": 0.59, "neighbours_A": {"Cu": [2.3, 2.31, 2.34, 2.36, 2.53, 2.53, 2.59, 2.72, 2.75]}, "next_atom_beyond_those_A": 3.11, "Voronoi_volume_A3": 13.0, "Bader_charge_e": -0.04, "moment_muB": 0.0}, "top_over_the_lowest_form_eV": {"r²SCAN": 1.01}}, {"hop": 4, "between_forms": ["D", "F"], "atoms_that_move_A": [["Ni", 2.46], ["Cu", 1.85]], "Ni_at_the_top": {"height_A": 0.67, "neighbours_A": {"Cu": [2.34, 2.37, 2.42, 2.45, 2.46, 2.65, 2.84, 2.9]}, "next_atom_beyond_those_A": 3.13, "Voronoi_volume_A3": 14.3, "Bader_charge_e": 0.0, "moment_muB": 0.0}, "top_over_its_two_ends_eV": {"r²SCAN": [1.04, 0.39]}, "top_over_the_lowest_form_eV": {"r²SCAN": 1.12}}], "lowest_route_along_[1-10]": {"hops_in_a_repeat": 7, "repeat_A": {"[1-10]": 2.53, "[11-3]": 0.0}, "highest_hop": 2, "migration_barrier_eV": {"r²SCAN": 0.77, "PBEsol": 0.78, "RPBE": 0.69}}, "lowest_route_along_[11-3]": {"hops_in_a_repeat": 22, "repeat_A": {"[1-10]": 0.0, "[11-3]": 11.86}, "highest_hop": 4, "migration_barrier_eV": {"r²SCAN": 1.12, "PBEsol": 1.14, "RPBE": 1.0}}}, {"defect": "Ni as an interstitial, or on a site beside an interstitial Cu atom", "searched": {"PET-MAD": {"starts": 179, "forms": 34, "paths": 214}, "r²SCAN": {"forms": 23, "paths": 10, "further_tops_looked_at": 3}}, "forms": [{"form": "A", "Ni": {"height_A": 2.52, "neighbours_A": {"Cu": [2.26, 2.39, 2.41, 2.41, 2.47, 2.47, 2.51, 2.51, 2.54, 2.55, 2.71, 2.71]}, "next_atom_beyond_those_A": 3.42, "Voronoi_volume_A3": 10.9, "from_the_nearest_Cu_site_A": 0.2, "Bader_charge_e": -0.1, "moment_muB": -0.0}, "Cu_atom_farthest_off_a_site": {"height_A": 0.48, "neighbours_A": {"Ni": [2.26], "Cu": [2.29, 2.29, 2.3, 2.31, 2.31, 2.38, 2.38]}, "next_atom_beyond_those_A": 3.23, "Voronoi_volume_A3": 10.7, "from_the_nearest_Cu_site_A": 1.97}, "Ni_to_that_A": 2.26, "host_atoms_well_off_their_sites": 1, "over_the_lowest_form_eV": {"r²SCAN": 0.0}}, {"form": "B", "Ni": {"height_A": 4.23, "neighbours_A": {"Cu": [2.41, 2.44, 2.45, 2.48, 2.51, 2.51, 2.52, 2.52, 2.53, 2.55, 2.57, 2.59]}, "next_atom_beyond_those_A": 3.46, "Voronoi_volume_A3": 11.1, "from_the_nearest_Cu_site_A": 0.04, "Bader_charge_e": -0.09, "moment_muB": 0.0}, "Cu_atom_farthest_off_a_site": {"height_A": 0.49, "neighbours_A": {"Cu": [2.27, 2.29, 2.29, 2.3, 2.31, 2.32, 2.38, 2.38]}, "next_atom_beyond_those_A": 3.23, "Voronoi_volume_A3": 10.8, "from_the_nearest_Cu_site_A": 1.98}, "Ni_to_that_A": 3.95, "host_atoms_well_off_their_sites": 1, "over_the_lowest_form_eV": {"r²SCAN": 0.02}}, {"form": "C", "Ni": {"height_A": 2.7, "neighbours_A": {"Cu": [2.4, 2.46, 2.46, 2.46, 2.47, 2.51, 2.53, 2.54, 2.59, 2.59, 2.61, 2.61]}, "next_atom_beyond_those_A": 3.5, "Voronoi_volume_A3": 11.2, "from_the_nearest_Cu_site_A": 0.04, "Bader_charge_e": -0.07, "moment_muB": 0.0}, "Cu_atom_farthest_off_a_site": {"height_A": 0.49, "neighbours_A": {"Cu": [2.27, 2.29, 2.29, 2.31, 2.31, 2.32, 2.38, 2.39]}, "next_atom_beyond_those_A": 3.21, "Voronoi_volume_A3": 10.8, "from_the_nearest_Cu_site_A": 1.97}, "Ni_to_that_A": 4.02, "host_atoms_well_off_their_sites": 1, "over_the_lowest_form_eV": {"r²SCAN": 0.03}}, {"form": "D", "Ni": {"height_A": 1.45, "neighbours_A": {"Cu": [2.43, 2.45, 2.45, 2.49, 2.49, 2.5, 2.51, 2.53, 2.55, 2.58, 2.6, 2.6]}, "next_atom_beyond_those_A": 3.53, "Voronoi_volume_A3": 11.2, "from_the_nearest_Cu_site_A": 0.05, "Bader_charge_e": -0.1, "moment_muB": 0.0}, "Cu_atom_farthest_off_a_site": {"height_A": 0.49, "neighbours_A": {"Cu": [2.27, 2.29, 2.29, 2.3, 2.31, 2.32, 2.38, 2.38]}, "next_atom_beyond_those_A": 3.22, "Voronoi_volume_A3": 10.8, "from_the_nearest_Cu_site_A": 1.99}, "Ni_to_that_A": 4.38, "host_atoms_well_off_their_sites": 1, "over_the_lowest_form_eV": {"r²SCAN": 0.04}}, {"form": "E", "Ni": {"height_A": 1.46, "neighbours_A": {"Cu": [2.43, 2.44, 2.46, 2.49, 2.49, 2.5, 2.53, 2.53, 2.54, 2.56, 2.56, 2.67]}, "next_atom_beyond_those_A": 3.48, "Voronoi_volume_A3": 11.2, "from_the_nearest_Cu_site_A": 0.09, "Bader_charge_e": -0.09, "moment_muB": 0.0}, "Cu_atom_farthest_off_a_site": {"height_A": 0.48, "neighbours_A": {"Cu": [2.27, 2.28, 2.3, 2.3, 2.31, 2.33, 2.37, 2.39]}, "next_atom_beyond_those_A": 3.19, "Voronoi_volume_A3": 10.8, "from_the_nearest_Cu_site_A": 1.96}, "Ni_to_that_A": 4.1, "host_atoms_well_off_their_sites": 1, "over_the_lowest_form_eV": {"r²SCAN": 0.05}}, {"form": "F", "Ni": {"height_A": 1.46, "neighbours_A": {"Cu": [2.45, 2.45, 2.46, 2.53, 2.53, 2.54, 2.54, 2.55, 2.55, 2.58, 2.58, 2.58]}, "next_atom_beyond_those_A": 3.23, "Voronoi_volume_A3": 11.4, "from_the_nearest_Cu_site_A": 0.06, "Bader_charge_e": -0.07, "moment_muB": -0.0}, "Cu_atom_farthest_off_a_site": {"height_A": 0.48, "neighbours_A": {"Cu": [2.27, 2.29, 2.29, 2.3, 2.31, 2.32, 2.38, 2.38]}, "next_atom_beyond_those_A": 3.22, "Voronoi_volume_A3": 10.8, "from_the_nearest_Cu_site_A": 1.98}, "Ni_to_that_A": 3.23, "host_atoms_well_off_their_sites": 1, "over_the_lowest_form_eV": {"r²SCAN": 0.05}}, {"form": "G", "Ni": {"height_A": 1.33, "neighbours_A": {"Cu": [2.27, 2.37, 2.38, 2.44, 2.46, 2.47, 2.5, 2.53, 2.58, 2.71, 2.72]}, "next_atom_beyond_those_A": 3.32, "Voronoi_volume_A3": 11.4, "from_the_nearest_Cu_site_A": 0.32, "Bader_charge_e": -0.09, "moment_muB": 0.0}, "Cu_atom_farthest_off_a_site": {"height_A": 0.48, "neighbours_A": {"Ni": [2.27], "Cu": [2.27, 2.3, 2.3, 2.3, 2.33, 2.35, 2.4]}, "next_atom_beyond_those_A": 3.16, "Voronoi_volume_A3": 10.7, "from_the_nearest_Cu_site_A": 1.94}, "Ni_to_that_A": 2.27, "host_atoms_well_off_their_sites": 1, "over_the_lowest_form_eV": {"r²SCAN": 0.07}}, {"form": "H", "Ni": {"height_A": 1.91, "neighbours_A": {"Cu": [2.29, 2.41, 2.45, 2.46, 2.49, 2.49, 2.5, 2.56, 2.62, 2.72, 2.74]}, "next_atom_beyond_those_A": 3.08, "Voronoi_volume_A3": 11.7, "from_the_nearest_Cu_site_A": 0.45, "Bader_charge_e": -0.08, "moment_muB": 0.0}, "Cu_atom_farthest_off_a_site": {"height_A": 0.48, "neighbours_A": {"Cu": [2.27, 2.27, 2.3, 2.32, 2.33, 2.36, 2.41], "Ni": [2.29]}, "next_atom_beyond_those_A": 3.11, "Voronoi_volume_A3": 10.7, "from_the_nearest_Cu_site_A": 1.92}, "Ni_to_that_A": 2.29, "host_atoms_well_off_their_sites": 1, "over_the_lowest_form_eV": {"r²SCAN": 0.11}}], "lowest_form_over_the_lowest_state_of_Ni_here_eV": {"r²SCAN": 0.73, "PBEsol": 0.78, "RPBE": 0.65}, "main_hops": [{"hop": 1, "between_forms": ["G", "G"], "atoms_that_move_A": [["Cu", 2.39]], "Cu_at_the_top": {"height_A": 0.52, "neighbours_A": {"Cu": [2.16, 2.3, 2.41, 2.41, 2.46, 2.47], "Ni": [2.18]}, "next_atom_beyond_those_A": 2.82, "Voronoi_volume_A3": 11.3, "Bader_charge_e": -0.05, "moment_muB": 0.0}, "top_over_its_two_ends_eV": {"r²SCAN": [0.47, 0.47]}, "top_over_the_lowest_form_eV": {"r²SCAN": 0.54}}, {"hop": 2, "between_forms": ["G", "G"], "atoms_that_move_A": [["Ni", 2.32], ["Cu", 2.01], ["Cu", 2.01]], "Ni_at_the_top": {"height_A": 1.21, "neighbours_A": {"Cu": [2.28, 2.32, 2.32, 2.36, 2.45, 2.47, 2.52, 2.67, 2.71]}, "next_atom_beyond_those_A": 2.92, "Voronoi_volume_A3": 11.9, "Bader_charge_e": -0.08, "moment_muB": -0.0}, "top_over_its_two_ends_eV": {"r²SCAN": [0.48, 0.48]}, "top_over_the_lowest_form_eV": {"r²SCAN": 0.55}}, {"hop": 3, "between_forms": ["H", "E"], "atoms_that_move_A": [["Cu", 2.4], ["Ni", 2.37], ["Cu", 1.99], ["Cu", 1.92]], "Ni_at_the_top": {"height_A": 1.55, "neighbours_A": {"Cu": [2.23, 2.29, 2.29, 2.34, 2.42, 2.49, 2.58, 2.61, 2.79]}, "next_atom_beyond_those_A": 2.89, "Voronoi_volume_A3": 11.5, "Bader_charge_e": -0.1, "moment_muB": 0.0}, "top_over_its_two_ends_eV": {"r²SCAN": [1.11, 1.17]}, "top_over_the_lowest_form_eV": {"r²SCAN": 1.22}}, {"hop": 4, "between_forms": ["D", "F"], "atoms_that_move_A": [["Cu", 2.39], ["Cu", 2.3], ["Cu", 2.13]], "Cu_at_the_top": {"height_A": 0.57, "neighbours_A": {"Cu": [2.34, 2.35, 2.35, 2.36, 2.39, 2.43, 2.68, 2.7], "Ni": [2.66]}, "next_atom_beyond_those_A": 2.98, "Voronoi_volume_A3": 11.9, "Bader_charge_e": -0.01, "moment_muB": -0.0}, "top_over_its_two_ends_eV": {"r²SCAN": [1.25, 1.23]}, "top_over_the_lowest_form_eV": {"r²SCAN": 1.29}}], "lowest_route_along_[1-10]": {"hops_in_a_repeat": 2, "repeat_A": {"[1-10]": 2.53, "[11-3]": 0.0}, "highest_hop": 2, "migration_barrier_eV": {"r²SCAN": 0.55, "PBEsol": 0.53, "RPBE": 0.48}}, "lowest_route_along_[11-3]": {"hops_in_a_repeat": 14, "repeat_A": {"[1-10]": 0.0, "[11-3]": 11.86}, "highest_hop": 4, "migration_barrier_eV": {"r²SCAN": 1.29, "PBEsol": 1.33, "RPBE": 1.14}}}], "result": {"in the perfect crystal": {"carried_in_r²SCAN_by": "Ni in place of Cu, with one Cu vacancy", "activation_energy_eV": {"r²SCAN": 2.28, "PBEsol": 2.38, "RPBE": 1.98}}, "along [1-10]": {"carried_in_r²SCAN_by": "Ni as an interstitial, or on a site beside an interstitial Cu atom", "activation_energy_eV": {"r²SCAN": 1.28, "PBEsol": 1.32, "RPBE": 1.12}}, "along [11-3]": {"carried_in_r²SCAN_by": "Ni in place of Cu, with one Cu vacancy", "activation_energy_eV": {"r²SCAN": 1.74, "PBEsol": 1.8, "RPBE": 1.52}}, "segregation_energy_eV_negative_if_bound": {"r²SCAN": 0.0, "PBEsol": 0.0, "RPBE": 0.0}, "easiest_top_over_the_lowest_state_in_the_perfect_crystal_eV": {"r²SCAN": 1.28, "PBEsol": 1.32, "RPBE": 1.12}, "easiest_direction_less_the_perfect_crystal_eV": {"r²SCAN": -1.0, "PBEsol": -1.06, "RPBE": -0.85}, "agreement": "The methods agree on the sign. In r²SCAN, PBEsol and RPBE the activation energy is lower along the boundary. They span 0.21 eV, or 20% of the largest.", "with_the_segregation_energy_counted": {"about": "That difference plus the segregation energy is the change in the activation energy of the flux of Ni, while it's dilute and in equilibrium with the perfect crystal. A strongly bound one soon fills its sites, and then gains less.", "easiest_direction_less_the_perfect_crystal_eV": {"r²SCAN": -1.0, "PBEsol": -1.06, "RPBE": -0.86}, "agreement": "The methods agree on the sign. In r²SCAN, PBEsol and RPBE that flux has a lower activation energy along the boundary. They span 0.20 eV, or 19% of the largest."}, "log10_rates": {"about": "The common logarithm of (kT/h) exp(−E/kT), per second, with that activation energy as E. The prefactor is assumed, and entropies and correlation are left out, so it may be off by a few powers of ten.", "at_100_C": {"easiest direction": {"r²SCAN": -4.4, "PBEsol": -4.9, "RPBE": -2.2, "spread": 2.7}, "perfect crystal": {"r²SCAN": -17.9, "PBEsol": -19.3, "RPBE": -13.9, "spread": 5.4}}, "at_400_C": {"easiest direction": {"r²SCAN": 3.6, "PBEsol": 3.3, "RPBE": 4.8, "spread": 1.5}, "perfect crystal": {"r²SCAN": -3.9, "PBEsol": -4.7, "RPBE": -1.7, "spread": 3.0}}}}, "structures": {"of": "Ni as an interstitial, or on a site beside an interstitial Cu atom, at the boundary, relaxed in r²SCAN", "cell_A": [[10.1135, 0.0, 0.0], [5.0567, 11.8591, 0.0], [0.0, 0.0, 24.1077]], "boundary_at_z_A": 12.05, "symbols": "Cu Cu Cu Cu Cu Cu Cu Cu Cu Cu Cu Cu Cu Cu Cu Cu Cu Cu Cu Cu Cu Cu Cu Cu Cu Cu Cu Cu Cu Cu Cu Cu Cu Cu Cu Cu Cu Cu Cu Cu Cu Cu Cu Cu Cu Cu Cu Cu Cu Cu Cu Cu Cu Cu Cu Cu Cu Cu Cu Cu Cu Cu Cu Cu Cu Cu Cu Cu Cu Cu Cu Cu Cu Cu Cu Cu Cu Cu Cu Cu Cu Cu Cu Cu Cu Cu Cu Cu Cu Cu Cu Cu Cu Cu Cu Cu Cu Cu Cu Cu Cu Cu Cu Cu Cu Cu Cu Cu Cu Cu Cu Cu Cu Cu Cu Cu Cu Cu Cu Cu Cu Cu Cu Cu Cu Cu Cu Cu Cu Cu Cu Cu Cu Cu Cu Cu Cu Cu Cu Cu Cu Cu Cu Cu Cu Cu Cu Cu Cu Cu Cu Cu Cu Cu Cu Cu Cu Cu Cu Cu Cu Cu Cu Cu Cu Cu Cu Cu Cu Cu Cu Cu Cu Cu Cu Cu Cu Cu Cu Cu Cu Cu Cu Cu Cu Cu Cu Cu Cu Cu Cu Cu Cu Cu Cu Cu Cu Cu Cu Cu Cu Cu Cu Cu Cu Cu Cu Cu Cu Cu Cu Cu Cu Cu Cu Cu Cu Cu Cu Cu Cu Cu Cu Cu Cu Cu Cu Cu Cu Cu Cu Cu Cu Cu Cu Cu Cu Cu Cu Cu Cu Cu Cu Cu Cu Cu Cu Cu Ni", "lowest_form_A": [[1.26, 0.14, 0.59], [0.0, 2.31, 0.65], [1.26, 4.42, 1.07], [0.0, 6.72, 1.41], [1.26, 8.96, 1.5], [1.26, 3.03, 22.61], [0.0, 0.79, 22.69], [1.26, 10.34, 23.04], [0.0, 8.24, 23.46], [1.26, 6.07, 23.52], [3.79, 0.14, 0.59], [2.53, 2.31, 0.65], [3.79, 4.42, 1.07], [2.53, 6.72, 1.41], [3.79, 8.96, 1.5], [3.79, 3.03, 22.61], [2.53, 0.79, 22.69], [3.79, 10.34, 23.04], [2.53, 8.24, 23.46], [3.79, 6.07, 23.52], [6.32, 0.14, 0.59], [5.06, 2.31, 0.65], [6.32, 4.42, 1.07], [5.06, 6.72, 1.41], [6.32, 8.96, 1.5], [6.32, 3.03, 22.61], [5.06, 0.79, 22.69], [6.32, 10.34, 23.04], [5.06, 8.24, 23.46], [6.32, 6.07, 23.52], [8.85, 0.14, 0.59], [7.58, 2.31, 0.65], [8.85, 4.42, 1.07], [7.58, 6.72, 1.41], [8.85, 8.96, 1.5], [8.85, 3.03, 22.61], [7.58, 0.79, 22.69], [8.85, 10.34, 23.04], [7.58, 8.24, 23.46], [8.85, 6.07, 23.52], [0.0, 10.95, 2.35], [1.27, 1.32, 2.68], [0.0, 3.45, 2.97], [1.26, 5.66, 3.29], [0.0, 7.88, 3.57], [1.27, 9.94, 4.16], [-0.0, 0.25, 4.57], [1.27, 2.42, 4.9], [0.0, 4.59, 5.18], [1.27, 6.79, 5.51], [0.0, 8.91, 5.99], [1.27, 11.04, 6.46], [0.0, 1.36, 6.82], [1.27, 3.52, 7.13], [0.0, 5.68, 7.38], [1.26, 7.86, 7.84], [0.0, 9.99, 8.32], [1.26, 0.3, 8.72], [-0.0, 2.47, 9.07], [1.26, 4.59, 9.35], [-0.01, 7.69, 11.57], [1.32, 8.98, 10.18], [-0.0, 11.08, 10.62], [1.27, 1.48, 10.98], [-0.0, 3.56, 11.42], [1.28, 5.7, 11.49], [1.28, 11.69, 12.64], [0.0, 9.59, 12.87], [1.37, 7.3, 13.36], [-0.0, 5.09, 13.51], [1.26, 2.86, 13.57], [0.0, 0.87, 14.41], [1.28, 10.53, 14.78], [-0.0, 8.37, 15.12], [1.26, 6.12, 15.46], [0.0, 3.92, 15.68], [1.26, 1.88, 16.25], [0.0, 11.6, 16.68], [1.27, 9.43, 17.01], [0.0, 7.24, 17.32], [1.26, 5.03, 17.64], [0.0, 2.92, 18.1], [1.26, 0.82, 18.59], [0.0, 10.5, 18.92], [1.26, 8.32, 19.21], [0.0, 6.14, 19.53], [1.26, 3.98, 19.95], [0.0, 1.93, 20.53], [1.26, 11.57, 20.82], [0.0, 9.37, 21.14], [1.27, 7.23, 21.42], [0.0, 5.01, 21.76], [2.53, 10.95, 2.35], [3.79, 1.32, 2.68], [2.53, 3.46, 2.98], [3.79, 5.66, 3.3], [2.53, 7.88, 3.57], [3.8, 9.94, 4.17], [2.53, 0.25, 4.58], [3.79, 2.43, 4.91], [2.53, 4.6, 5.22], [3.79, 6.79, 5.53], [2.54, 8.9, 6.01], [3.8, 11.04, 6.47], [2.53, 1.36, 6.82], [3.79, 3.54, 7.14], [2.52, 5.71, 7.45], [3.79, 7.86, 7.89], [2.56, 9.98, 8.35], [3.79, 0.29, 8.73], [2.53, 2.47, 9.07], [3.79, 4.62, 9.37], [2.5, 6.83, 9.71], [3.8, 8.86, 10.48], [2.54, 11.09, 10.6], [3.8, 1.49, 10.98], [2.54, 3.57, 11.42], [3.79, 5.76, 11.48], [3.79, 11.65, 12.63], [2.5, 9.46, 12.64], [3.82, 7.41, 13.16], [2.55, 5.07, 13.5], [3.8, 2.84, 13.57], [2.52, 0.87, 14.42], [3.8, 10.52, 14.74], [2.55, 8.4, 15.11], [3.79, 6.18, 15.37], [2.53, 3.93, 15.67], [3.8, 1.88, 16.24], [2.53, 11.6, 16.68], [3.8, 9.44, 17.0], [2.53, 7.24, 17.3], [3.79, 5.05, 17.59], [2.53, 2.93, 18.09], [3.79, 0.83, 18.59], [2.53, 10.5, 18.91], [3.79, 8.32, 19.2], [2.53, 6.14, 19.52], [3.79, 3.99, 19.93], [2.53, 1.93, 20.53], [3.79, 11.57, 20.82], [2.53, 9.37, 21.13], [3.79, 7.23, 21.42], [2.53, 5.01, 21.75], [5.06, 10.95, 2.35], [6.32, 1.32, 2.68], [5.06, 3.46, 2.99], [6.32, 5.66, 3.3], [5.06, 7.88, 3.58], [6.32, 9.94, 4.17], [5.06, 0.25, 4.58], [6.32, 2.43, 4.91], [5.06, 4.6, 5.22], [6.32, 6.79, 5.53], [5.06, 8.9, 6.03], [6.31, 11.04, 6.47], [5.06, 1.36, 6.83], [6.32, 3.54, 7.14], [5.06, 5.71, 7.46], [6.33, 7.86, 7.89], [5.06, 9.94, 8.42], [6.32, 0.29, 8.73], [5.06, 2.49, 9.07], [6.32, 4.62, 9.37], [5.06, 6.83, 9.72], [6.31, 8.86, 10.48], [5.06, 11.08, 10.61], [6.31, 1.49, 10.98], [5.06, 3.59, 11.42], [6.32, 5.76, 11.48], [6.32, 11.65, 12.63], [5.06, 9.49, 12.66], [6.3, 7.41, 13.16], [5.05, 5.1, 13.48], [6.32, 2.84, 13.57], [5.06, 0.85, 14.42], [6.32, 10.52, 14.74], [5.06, 8.39, 15.07], [6.32, 6.18, 15.37], [5.06, 3.95, 15.65], [6.32, 1.88, 16.24], [5.06, 11.6, 16.67], [6.31, 9.44, 17.0], [5.06, 7.25, 17.28], [6.32, 5.05, 17.59], [5.06, 2.94, 18.08], [6.32, 0.83, 18.59], [5.06, 10.5, 18.91], [6.32, 8.32, 19.2], [5.06, 6.14, 19.5], [6.32, 3.99, 19.93], [5.06, 1.94, 20.53], [6.32, 11.57, 20.82], [5.06, 9.37, 21.13], [6.32, 7.23, 21.42], [5.06, 5.01, 21.75], [7.58, 10.95, 2.35], [8.85, 1.32, 2.68], [7.58, 3.46, 2.98], [8.85, 5.66, 3.29], [7.58, 7.88, 3.57], [8.85, 9.94, 4.16], [7.59, 0.25, 4.58], [8.85, 2.42, 4.9], [7.59, 4.6, 5.22], [8.85, 6.79, 5.51], [7.58, 8.9, 6.0], [8.84, 11.04, 6.46], [7.58, 1.36, 6.82], [8.85, 3.52, 7.13], [7.59, 5.71, 7.45], [8.85, 7.87, 7.84], [7.55, 9.98, 8.35], [8.86, 0.3, 8.72], [7.58, 2.47, 9.07], [8.85, 4.59, 9.35], [7.61, 6.83, 9.71], [8.79, 8.98, 10.18], [7.57, 11.09, 10.6], [8.85, 1.48, 10.98], [7.57, 3.57, 11.42], [8.82, 5.7, 11.49], [8.83, 11.69, 12.64], [7.62, 9.46, 12.64], [8.74, 7.29, 13.37], [7.56, 5.06, 13.5], [8.85, 2.86, 13.57], [7.6, 0.87, 14.42], [8.83, 10.53, 14.78], [7.56, 8.4, 15.11], [8.85, 6.12, 15.46], [7.58, 3.93, 15.67], [8.85, 1.88, 16.25], [7.58, 11.6, 16.68], [8.85, 9.43, 17.01], [7.58, 7.24, 17.3], [8.85, 5.03, 17.64], [7.58, 2.93, 18.09], [8.85, 0.82, 18.59], [7.58, 10.5, 18.91], [8.85, 8.32, 19.21], [7.58, 6.14, 19.52], [8.85, 3.98, 19.95], [7.58, 1.93, 20.53], [8.85, 11.57, 20.82], [7.58, 9.37, 21.13], [8.85, 7.23, 21.42], [7.58, 5.01, 21.75], [-0.0, 6.71, 9.54]], "top_of_the_easiest_route_A": [[1.26, 0.14, 0.59], [0.0, 2.31, 0.65], [1.26, 4.42, 1.07], [0.0, 6.72, 1.41], [1.26, 8.96, 1.5], [1.26, 3.03, 22.61], [0.0, 0.79, 22.69], [1.26, 10.34, 23.04], [0.0, 8.24, 23.46], [1.26, 6.07, 23.52], [3.79, 0.14, 0.59], [2.53, 2.31, 0.65], [3.79, 4.42, 1.07], [2.53, 6.72, 1.41], [3.79, 8.96, 1.5], [3.79, 3.03, 22.61], [2.53, 0.79, 22.69], [3.79, 10.34, 23.04], [2.53, 8.24, 23.46], [3.79, 6.07, 23.52], [6.32, 0.14, 0.59], [5.06, 2.31, 0.65], [6.32, 4.42, 1.07], [5.06, 6.72, 1.41], [6.32, 8.96, 1.5], [6.32, 3.03, 22.61], [5.06, 0.79, 22.69], [6.32, 10.34, 23.04], [5.06, 8.24, 23.46], [6.32, 6.07, 23.52], [8.85, 0.14, 0.59], [7.58, 2.31, 0.65], [8.85, 4.42, 1.07], [7.58, 6.72, 1.41], [8.85, 8.96, 1.5], [8.85, 3.03, 22.61], [7.58, 0.79, 22.69], [8.85, 10.34, 23.04], [7.58, 8.24, 23.46], [8.85, 6.07, 23.52], [0.0, 10.94, 2.36], [1.27, 1.3, 2.7], [0.0, 3.43, 2.98], [1.27, 5.64, 3.29], [0.01, 7.87, 3.57], [1.27, 9.92, 4.17], [0.0, 0.21, 4.61], [1.27, 2.38, 4.92], [0.01, 4.56, 5.2], [1.28, 6.76, 5.51], [0.01, 8.88, 6.0], [1.27, 10.98, 6.53], [0.02, 1.3, 6.85], [1.28, 3.49, 7.13], [0.03, 5.66, 7.41], [1.28, 7.83, 7.83], [-0.01, 9.86, 8.47], [1.3, 0.2, 8.75], [0.11, 2.41, 9.13], [1.31, 4.59, 9.36], [0.04, 6.77, 9.63], [1.28, 8.78, 10.55], [0.02, 11.0, 10.62], [0.53, 1.71, 12.25], [-0.04, 3.75, 11.35], [1.3, 5.8, 11.46], [1.23, 11.71, 12.6], [0.02, 9.48, 12.72], [1.26, 7.44, 13.15], [-0.01, 5.19, 13.48], [1.31, 3.13, 13.9], [0.01, 0.86, 14.44], [1.25, 10.57, 14.73], [-0.01, 8.42, 15.07], [1.25, 6.24, 15.39], [-0.03, 4.05, 15.74], [1.27, 1.95, 16.22], [-0.02, 11.66, 16.63], [1.26, 9.48, 16.98], [-0.01, 7.29, 17.3], [1.25, 5.12, 17.64], [-0.01, 2.97, 18.08], [1.26, 0.87, 18.58], [-0.0, 10.55, 18.89], [1.26, 8.36, 19.2], [-0.01, 6.18, 19.53], [1.26, 4.01, 19.94], [-0.0, 1.96, 20.53], [1.26, 11.59, 20.8], [-0.0, 9.4, 21.12], [1.26, 7.25, 21.42], [-0.0, 5.02, 21.75], [2.53, 10.94, 2.36], [3.8, 1.3, 2.7], [2.53, 3.43, 2.98], [3.8, 5.63, 3.29], [2.54, 7.87, 3.57], [3.8, 9.92, 4.16], [2.54, 0.21, 4.61], [3.8, 2.38, 4.93], [2.54, 4.57, 5.2], [3.8, 6.76, 5.5], [2.54, 8.87, 6.0], [3.8, 10.97, 6.52], [2.54, 1.3, 6.85], [3.82, 3.5, 7.13], [2.55, 5.67, 7.43], [3.8, 7.83, 7.83], [2.54, 9.87, 8.46], [3.77, 0.25, 8.84], [2.58, 2.48, 9.03], [3.8, 4.6, 9.37], [2.54, 6.82, 9.66], [3.8, 8.8, 10.54], [2.54, 11.03, 10.62], [4.27, 1.69, 11.84], [2.52, 3.5, 11.48], [3.78, 5.8, 11.46], [3.81, 11.71, 12.61], [2.52, 9.55, 12.69], [3.76, 7.43, 13.16], [2.54, 5.22, 13.51], [3.78, 3.07, 13.77], [2.5, 0.94, 14.27], [3.78, 10.56, 14.74], [2.51, 8.43, 15.05], [3.8, 6.24, 15.4], [2.54, 4.09, 15.78], [3.77, 1.94, 16.18], [2.52, 11.65, 16.65], [3.78, 9.47, 16.98], [2.52, 7.29, 17.29], [3.8, 5.12, 17.65], [2.53, 2.98, 18.09], [3.78, 0.87, 18.56], [2.52, 10.54, 18.89], [3.79, 8.36, 19.2], [2.52, 6.18, 19.53], [3.79, 4.01, 19.93], [2.52, 1.96, 20.53], [3.79, 11.59, 20.81], [2.53, 9.4, 21.12], [3.79, 7.25, 21.43], [2.53, 5.02, 21.75], [5.06, 10.94, 2.35], [6.32, 1.29, 2.7], [5.06, 3.43, 2.98], [6.33, 5.63, 3.28], [5.06, 7.86, 3.57], [6.33, 9.92, 4.16], [5.06, 0.21, 4.63], [6.32, 2.38, 4.92], [5.07, 4.56, 5.2], [6.34, 6.75, 5.49], [5.07, 8.87, 6.0], [6.32, 10.97, 6.5], [5.06, 1.31, 6.88], [6.33, 3.48, 7.13], [5.07, 5.66, 7.41], [6.32, 7.8, 7.82], [5.08, 9.85, 8.46], [6.32, 0.25, 8.76], [5.04, 2.44, 9.16], [6.34, 4.6, 9.34], [5.04, 6.78, 9.64], [6.29, 8.62, 10.66], [5.08, 11.03, 10.61], [6.44, 1.52, 10.94], [5.14, 3.78, 11.39], [6.35, 5.89, 11.44], [6.36, 11.44, 12.59], [5.01, 9.47, 12.71], [6.28, 7.39, 13.22], [5.07, 5.19, 13.49], [6.3, 2.9, 13.52], [4.99, 0.91, 14.32], [6.31, 10.53, 14.78], [5.04, 8.42, 15.08], [6.32, 6.21, 15.4], [5.07, 4.04, 15.7], [6.29, 1.93, 16.18], [5.05, 11.64, 16.67], [6.31, 9.47, 17.0], [5.06, 7.29, 17.3], [6.32, 5.1, 17.62], [5.05, 2.97, 18.06], [6.31, 0.87, 18.57], [5.05, 10.54, 18.9], [6.32, 8.36, 19.21], [5.06, 6.18, 19.53], [6.31, 4.01, 19.92], [5.05, 1.95, 20.52], [6.32, 11.59, 20.81], [5.05, 9.39, 21.13], [6.32, 7.26, 21.43], [5.06, 5.02, 21.75], [7.59, 10.94, 2.36], [8.85, 1.29, 2.7], [7.59, 3.43, 2.98], [8.85, 5.63, 3.28], [7.6, 7.87, 3.57], [8.86, 9.92, 4.17], [7.59, 0.2, 4.61], [8.86, 2.38, 4.91], [7.6, 4.55, 5.2], [8.86, 6.75, 5.5], [7.6, 8.86, 5.99], [8.86, 10.99, 6.54], [7.6, 1.3, 6.82], [8.88, 3.47, 7.13], [7.61, 5.64, 7.4], [8.88, 7.8, 7.82], [7.6, 9.82, 8.36], [8.87, 0.23, 8.72], [7.61, 2.47, 9.01], [8.88, 4.59, 9.33], [7.6, 6.79, 9.6], [8.9, 8.6, 10.66], [7.61, 10.66, 10.56], [8.81, 1.48, 10.86], [7.62, 3.65, 11.4], [8.85, 5.87, 11.44], [8.76, 11.47, 12.56], [7.58, 9.37, 12.75], [8.86, 7.39, 13.21], [7.58, 5.14, 13.46], [8.87, 2.94, 13.61], [7.57, 0.91, 14.38], [8.83, 10.55, 14.75], [7.58, 8.4, 15.1], [8.83, 6.21, 15.4], [7.57, 3.99, 15.64], [8.84, 1.93, 16.22], [7.57, 11.67, 16.63], [8.84, 9.48, 16.99], [7.58, 7.29, 17.31], [8.83, 5.1, 17.63], [7.57, 2.97, 18.06], [8.84, 0.87, 18.58], [7.58, 10.55, 18.89], [8.84, 8.36, 19.2], [7.58, 6.18, 19.53], [8.84, 4.01, 19.93], [7.58, 1.96, 20.52], [8.85, 11.59, 20.8], [7.58, 9.4, 21.12], [8.85, 7.26, 21.43], [7.58, 5.02, 21.75], [2.22, 1.09, 10.84]]}, "run_times": ["search for forms and paths on the learned potential PET-MAD, 20 runs (107 to 249 atoms): 2 to 5,309 s each on 8 vCPUs (AMD EPYC, AMD EPYC 9755).", "search for forms and paths on the learned potential PET-MAD, 3 runs (247 to 249 atoms): 58 to 6,079 s each on 16 vCPUs (AMD EPYC 9755).", "force constants on the learned potential PET-MAD, from which DFT's optimiser starts, 63 runs (247 to 249 atoms): 81 to 386 s each on 8 vCPUs (AMD EPYC 9755).", "r²SCAN relaxations of forms, paths and saddles in the DFT code, 66 runs (247 to 249 atoms): 29 to 141 s each on one H100.", "r²SCAN single point, with a search for lower electronic states, in the DFT code, 26 runs (247 to 249 atoms): 63 to 82 s each on one H100.", "PBEsol stresses of the perfect crystal, for its lattice, in the DFT code (1 atoms): 4 s on 16 vCPUs (AMD EPYC).", "PBEsol single point, with a search for lower electronic states, in the DFT code, 11 runs (247 to 249 atoms): 40 to 47 s each on one H100.", "RPBE stresses of the perfect crystal, for its lattice, in the DFT code (1 atoms): 5 s on 16 vCPUs (AMD EPYC).", "RPBE single point, with a search for lower electronic states, in the DFT code, 11 runs (247 to 249 atoms): 43 to 61 s each on one H100.", "PBEsol single point, with a search for lower electronic states, in the DFT code, 5 runs (107 to 248 atoms): 20 to 39 s each on one H200.", "RPBE single point, with a search for lower electronic states, in the DFT code, 5 runs (107 to 248 atoms): 22 to 40 s each on one H200.", "r²SCAN relaxations of forms, paths and saddles in the DFT code, 8 runs (107 to 108 atoms): 525 to 1,811 s each on 8 vCPUs (AMD EPYC, Intel Xeon).", "r²SCAN single point, with a search for lower electronic states, in the DFT code, 5 runs (107 to 108 atoms): 26 to 34 s each on one H200.", "r²SCAN single point, with a search for lower electronic states, in the DFT code (108 atoms): 338 s on 16 vCPUs (AMD EPYC).", "PBEsol single point, with a search for lower electronic states, in the DFT code (108 atoms): 311 s on 8 vCPUs (AMD EPYC).", "RPBE single point, with a search for lower electronic states, in the DFT code (108 atoms): 339 s on 8 vCPUs (AMD EPYC)."]}